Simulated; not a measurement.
{"formula": "Gd2Ir2O7", "space_group": "Fd-3m", "property": "shifts of the vibrations at Γ with pressure", "method": {"name": "harmonic modes at Γ, from force constants by displacements in r²SCAN, in cells with 2% less and more volume, with the shape and atoms relaxed, in the same magnetic order", "program": "The DFT code, with our own scripts for the modes and their slopes", "known_error": "In our only test on a metal, Sb, the slope was nearly twice the measured one, while in 14 insulators without moments, half of 62 measured slopes, all under 10 cm⁻¹ per GPa, were met within 0.4."}, "notes": ["A Grüneisen parameter is −d ln ν/d ln V, and a slope is that times the frequency over the bulk modulus, both at zero pressure and 0 K.", "In our tests, two codes' Grüneisen parameters differed by up to 0.15 for lines above 170 cm⁻¹, and mostly by up to 0.4 for those from 90 to 150, and none under 90 was compared. For a line near 90 cm⁻¹ that pressure softens fast, they were −5.9 and −4.4.", "In our tests on 20 non-magnetic metals in r²SCAN, 1.5 times the k-points along each axis changed the highest line's Grüneisen parameter by 3% or less in 18, and by 10 and 14% in the other two.", "The k-points can move a metal's low modes far: in our tests a denser mesh raised one by half in one metal, and made a large imaginary one real in another.", "The values leave out spin–orbit coupling.", "The remaining notes are on the crystal's structure and ground state.", "Without a U, r²SCAN can turn an insulating oxide or halide with moments into a metal.", "The magnetic orders were compared without spin–orbit coupling, which is strong on Ir, and can change which is lowest.", "r²SCAN can give a metal moments that are too large, or that the real one lacks, and can choose the wrong order."], "caution": "Some of these results are doubtful; see the notes after them.", "values": {"highest_mode_slope_cm-1_per_GPa": 5.4, "highest_mode_gruneisen_parameter": 1.77, "least_gruneisen_parameter_of_modes_from_50_cm-1": 0.65, "modes": [{"frequency_cm-1": 60, "symmetry": "T2u", "allowed_in": "neither Raman nor infrared", "gruneisen_parameter": 4.6, "slope_cm-1_per_GPa": 1.3, "kinetic_energy_and_motion": "Gd 98%"}, {"frequency_cm-1": 92, "symmetry": "Eu", "allowed_in": "neither Raman nor infrared", "gruneisen_parameter": 1.9, "slope_cm-1_per_GPa": 0.8, "kinetic_energy_and_motion": "Gd 77%, Ir 21%"}, {"frequency_cm-1": 101, "symmetry": "T1u", "allowed_in": "infrared", "gruneisen_parameter": 3.0, "slope_cm-1_per_GPa": 1.4, "kinetic_energy_and_motion": "Gd 51%, Ir 43%"}, {"frequency_cm-1": 139, "symmetry": "T1u", "allowed_in": "infrared", "gruneisen_parameter": 0.7, "slope_cm-1_per_GPa": 0.5, "kinetic_energy_and_motion": "Gd 85%"}, {"frequency_cm-1": 157, "symmetry": "T2u", "allowed_in": "neither Raman nor infrared", "gruneisen_parameter": 1.0, "slope_cm-1_per_GPa": 0.7, "kinetic_energy_and_motion": "Ir 91%"}, {"frequency_cm-1": 196, "symmetry": "Eu", "allowed_in": "neither Raman nor infrared", "gruneisen_parameter": 1.45, "slope_cm-1_per_GPa": 1.3, "kinetic_energy_and_motion": "Ir 67%, Gd 23%"}, {"frequency_cm-1": 203, "symmetry": "T1u", "allowed_in": "infrared", "gruneisen_parameter": 1.67, "slope_cm-1_per_GPa": 1.6, "kinetic_energy_and_motion": "Ir 73%, Gd 17%"}, {"frequency_cm-1": 203, "symmetry": "A2u", "allowed_in": "neither Raman nor infrared", "gruneisen_parameter": 2.36, "slope_cm-1_per_GPa": 2.2, "kinetic_energy_and_motion": "Ir 87%"}, {"frequency_cm-1": 238, "symmetry": "T1g", "allowed_in": "neither Raman nor infrared", "gruneisen_parameter": 2.13, "slope_cm-1_per_GPa": 2.4, "kinetic_energy_and_motion": "O 100%"}, {"frequency_cm-1": 268, "symmetry": "A2u", "allowed_in": "neither Raman nor infrared", "gruneisen_parameter": 1.08, "slope_cm-1_per_GPa": 1.3, "kinetic_energy_and_motion": "Gd 92%"}, {"frequency_cm-1": 311, "symmetry": "T2g", "allowed_in": "Raman", "gruneisen_parameter": 1.75, "slope_cm-1_per_GPa": 2.5, "kinetic_energy_and_motion": "O 100%"}, {"frequency_cm-1": 342, "symmetry": "T2u", "allowed_in": "neither Raman nor infrared", "gruneisen_parameter": 1.39, "slope_cm-1_per_GPa": 2.2, "kinetic_energy_and_motion": "O 96%"}, {"frequency_cm-1": 347, "symmetry": "T1u", "allowed_in": "infrared", "gruneisen_parameter": 0.82, "slope_cm-1_per_GPa": 1.3, "kinetic_energy_and_motion": "O 90%"}, {"frequency_cm-1": 376, "symmetry": "Eg", "allowed_in": "Raman", "gruneisen_parameter": 1.68, "slope_cm-1_per_GPa": 2.9, "kinetic_energy_and_motion": "O 100%"}, {"frequency_cm-1": 401, "symmetry": "T1u", "allowed_in": "infrared", "gruneisen_parameter": 1.8, "slope_cm-1_per_GPa": 3.4, "kinetic_energy_and_motion": "O 91%"}, {"frequency_cm-1": 415, "symmetry": "T2g", "allowed_in": "Raman", "gruneisen_parameter": 1.39, "slope_cm-1_per_GPa": 2.7, "kinetic_energy_and_motion": "O 100%"}, {"frequency_cm-1": 469, "symmetry": "A2u", "allowed_in": "neither Raman nor infrared", "gruneisen_parameter": 0.65, "slope_cm-1_per_GPa": 1.4, "kinetic_energy_and_motion": "O 94%"}, {"frequency_cm-1": 485, "symmetry": "Eu", "allowed_in": "neither Raman nor infrared", "gruneisen_parameter": 1.23, "slope_cm-1_per_GPa": 2.8, "kinetic_energy_and_motion": "O 88%"}, {"frequency_cm-1": 493, "symmetry": "T1u", "allowed_in": "infrared", "gruneisen_parameter": 1.12, "slope_cm-1_per_GPa": 2.6, "kinetic_energy_and_motion": "O 92%"}, {"frequency_cm-1": 522, "symmetry": "A1g", "allowed_in": "Raman", "gruneisen_parameter": 1.0, "slope_cm-1_per_GPa": 2.4, "kinetic_energy_and_motion": "O 100%"}, {"frequency_cm-1": 558, "symmetry": "T2g", "allowed_in": "Raman", "gruneisen_parameter": 1.24, "slope_cm-1_per_GPa": 3.2, "kinetic_energy_and_motion": "O 100%"}, {"frequency_cm-1": 597, "symmetry": "T1u", "allowed_in": "infrared", "gruneisen_parameter": 1.84, "slope_cm-1_per_GPa": 5.1, "kinetic_energy_and_motion": "O 92%; stretches Ir–O"}, {"frequency_cm-1": 617, "symmetry": "T1g", "allowed_in": "neither Raman nor infrared", "gruneisen_parameter": 1.97, "slope_cm-1_per_GPa": 5.7, "kinetic_energy_and_motion": "O 100%; stretches Ir–O"}, {"frequency_cm-1": 637, "symmetry": "T2u", "allowed_in": "neither Raman nor infrared", "gruneisen_parameter": 1.76, "slope_cm-1_per_GPa": 5.2, "kinetic_energy_and_motion": "O 96%; stretches Ir–O"}, {"frequency_cm-1": 653, "symmetry": "T2g", "allowed_in": "Raman", "gruneisen_parameter": 1.77, "slope_cm-1_per_GPa": 5.4, "kinetic_energy_and_motion": "O 100%; stretches Ir–O"}], "bulk_modulus_GPa": 215}, "structure": {"origin_choice": 2, "cell": {"a": 10.249}, "sites": [["Gd", "16c", 0, 0, 0], ["Ir", "16d", 0.5, 0.5, 0.5], ["O", "8a", 0.125, 0.125, 0.125], ["O", "48f", 0.4151, 0.125, 0.125]], "relaxed_in": "r²SCAN", "starting_structure": "a guess, made by putting other elements into another crystal's structure, and relaxing or resizing it with learned potentials"}, "ground_state": {"method": "r²SCAN", "program": "dft", "energy_above_hull_meV_per_atom": 0, "magnetic_order": "ferromagnetic", "kind_of_order_is_decided_in_this_method": false}, "notes_on_the_results": {"notes": ["If it's really a metal, free electrons largely hide the infrared lines.", "A separate calculation of its harmonic spectrum, by frozen waves, found no imaginary mode at its own wavevectors.", "The remaining notes are on the crystal's structure and ground state.", "The magnetic order is undecided, since the lowest states are too close to rank with confidence.", "The Ir ions lie on a symmetry axis and, by a rough count from the net moment, may have their d level partly filled, and no run started from a Jahn–Teller distortion that alternates from ion to ion. So r²SCAN could have missed a gap that needs such a distortion, or an order of the orbitals or charges.", "Spin–orbit coupling takes the ground state's density of states at the Fermi level from 0.26 to 0.37 per eV per atom."]}, "run_times": {"this_property": ["r²SCAN relaxation in a fixed cell, 3 runs (22 atoms, 7×7×7 k-mesh, spin-polarised): from 15 s (2 steps) to 23 s (3 steps) on 16 vCPUs (AMD EPYC), summing to 59 s.", "r²SCAN finite-difference Γ-point phonons with their ground state, 3 runs (22 atoms, 7×7×7 k-mesh, spin-polarised): 14 to 17 min each on 16 vCPUs (Intel Xeon), summing to 47 min.", "Together these used 13 vCPU-hours."]}}